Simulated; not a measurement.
{"subject": "A step of wet etching: the Si–C bond of Si(OH)₃–CH₂SiH₃, attacked in water by H₃O⁺ (hydrolysis), with 6 further water molecules", "context": "The cluster is a free molecule that stands for one site of SiC or SiCO, with no lattice to hold it. The etchant is met in acid baths. Clusters and etchants are crossed systematically, so this needn't be a workable etch, and one step's rate isn't a film's etch rate.", "cluster_smiles": "O[Si:1](O)(O)[CH2:2][SiH3]", "etchant_smiles": "[OH3+:3]", "numbered_atoms": "1 is the centre, 2 leaves it, and 3 or an atom like it attacks. Protons on N, O, S and halogens are free to move, so the names are of the starting forms.", "total_charge": 1, "method": {"search": "A learned potential (OrbMol-v2), with a correction for the solvent that we fitted to DFT, searched at random for the complexes, intermediates and saddles, with protons passing directly or by way of the other molecules. It kept only paths on which the named etchant breaks the named bond, though a water may bind the centre too, and which leave the cluster's other bonds whole. So an attack by another of the molecules, on another bond or on a capping group may be faster. Most of that search ran on a quicker network that we taught to copy the potential, which then refined the lowest. All structures are closed shells, so no path by way of radicals, or of the solid's own electrons and holes, was searched.", "structures_and_vibrations": "B3LYP-D4 in PySCF, in a C-PCM continuum of water with SMD's radii (but at least 2 Å for metals), then converged the lowest candidates, followed each saddle downhill to both its ends by relaxations in short steps, and gave the vibrations, by differences of its forces. Its basis is def2-SVP on H to F, and def2-TZVP on heavier atoms without the main groups' f functions, with diffuse functions on N, chalcogens and halogens. Every structure, vibration and energy here is from DFT or beyond. ", "energies": "Final energies are single points by PySCF, in the def2-TZVPD basis with density fitting, in SMD's continuum of water at 25 °C, with SMD18's radii for Br and I and at least 2 Å for each metal. Elements past Kr have def2's scalar-relativistic core potentials, and there is no other relativity, no spin–orbit coupling and no counterpoise correction. The second continuum is C-PCM, with 1.2 times the van der Waals radii (1.32 Å for H, and at least 2.4 Å for metals) and no surface tensions. The values in a vacuum are on the same structures. There most ions with two or more negative charges don't bind their last electrons, which only the basis holds in. CCSD(T) is a composite estimate of its basis limit in a vacuum, with ωB97M-V's solvation energy added: Hartree–Fock in quadruple zeta, MP2's correlation extrapolated from triple and quadruple zeta (both by PySCF), and Psi4's DLPNO-CCSD(T) less its local MP2 in triple zeta, with its normal cut-offs, but for a tight one on pairs and looser ones on triples. The bases are jun-cc-pV(n+d)Z for H, B to F and Al to Cl, cc-pwCVnZ for the d block, and aug-cc-pwCVnZ less its highest diffuse shell for the heavier p block, with core potentials from Cu on. The d block's outer cores and the heavier p block's d shells are correlated, and other cores are frozen. On 14 small reactions of ours, the local approximation was 0.014 eV (0.6% of their mean size) from canonical CCSD(T) on average, and at most 0.04 eV (3%), and bound every complex a little too weakly.", "charges_and_bond_orders": "Charges, Wiberg's bond orders (both in intrinsic atomic orbitals) and frontier levels are ωB97M-V's in SMD. Atoms are numbered by their lines in that point's own structure, and angles are in degrees.", "free_energies": "A free energy adds to each method's energy the zero-point and thermal terms of a rigid rotor and harmonic oscillator, with Grimme's free-rotor entropy for soft modes, at 1 mol/L. Each state is the lowest arrangement that was found for it, with no symmetry number or entropy of conformers, so values are for one bond. Changes of conformer and of hydrogen bonds, the moves of protons away from an intermediate's centre or within the reactants' and products' complexes, and a metal's uptake of water are all taken to be fast.", "barriers_and_rates": "The barrier is the largest rise in free energy along the path, from the separate reactants, their complex, or any intermediate that is reached before that rise's top. B3LYP-D4, with estimated thermal terms, judges which minima off the path are so reached. But where such a minimum seemed deep enough to raise the barrier, and its way in lay within about 30 kJ/mol of that top, ωB97M-V at 25 °C settles it for all methods. Every method's barrier is along the path that is lowest by ωB97M-V, which needn't be its own lowest. Rates are Eyring's, with no tunnelling or recrossing. The continuum is that of pure water at 25 °C at every temperature, which is a rough stand-in for a hot or concentrated bath, and its own entropy is counted in the energy. Bringing molecules together costs a gas's entropy here, so a barrier from the separate reactants probably grows too fast with temperature, by roughly 15 kJ/mol in 100 K, and these rates give no reliable activation energy."}, "known_errors": "These calculations missed their check against measurements, in every method. On 31 measured rates of molecules in water, ωB97M-V's barriers are 13 kJ/mol (17%) off on average, which is over a hundredfold in rate. It orders 49 of 53 clearly different pairs of molecules' rates rightly, but its differences are about as far off as the measured ones are large. Against 19 etch rates of Si, Ge and their compounds, each taken as one site's barrier, it's 27 kJ/mol (30%) off, and orders only 16 of 21 clear pairs rightly, so it doesn't predict selectivities. Its 22 activation energies are 30 kJ/mol (51%) too low on average. No molecule tested an oxidation, fluoride's attack on Si, or any bond of Si or Ge but Si–O, and nothing tested HfO₂, ZrO₂, a low-k film or any III–V compound but AlN. H₃O⁺ has to stay beside the bond, and one of its own few waters attacks, so its barrier is probably higher than in a bath. Water's own path also runs in such a bath, so a barrier above water's doesn't mean that this etchant slows the step. In our own tests, three new searches in place of the one, with an earlier and less thorough way of following them up, moved 102 barriers by 4 kJ/mol (6%) on average, 13 of them by over 10, and by at most 26. Converging and vibrating the structures again in a triple-zeta basis on every atom moved 21 smaller cases' barriers by 1.2 kJ/mol (1.4%) on average, and by at most 4. The forces leave out the grid's response. Adding it, on a finer grid, moved 34 structures' free energies by 0.3 kJ/mol on average (0.4% of a typical barrier), and by at most 3.", "separate_reactants": {"about": "The zero of every level is the cluster alone at 1 mol/L, and the etchant together with its waters at 1 mol/L, each in the continuum. The etchant's waters are arranged as in a further search, for forms with fewer hydrogen bonds, whose softer vibrations lower the free energy. ", "cluster": {"centre": "Si2", "centre's_charge": 1.86, "centre's_neighbours": [{"atoms": "Si2–C5", "group": "CH₂(Si), which leaves", "length_ang": 1.842, "bond_order": 0.78, "charge": -1.14}, {"atoms": "Si2–O1", "group": "OH", "length_ang": 1.65, "bond_order": 0.75, "charge": -0.92, "hydrogen_bonds_accepted": 0, "angle_from_the_leaving_atom": 107}, {"atoms": "Si2–O3", "group": "OH", "length_ang": 1.645, "bond_order": 0.75, "charge": -0.92, "hydrogen_bonds_accepted": 0, "angle_from_the_leaving_atom": 108}, {"atoms": "Si2–O4", "group": "OH", "length_ang": 1.652, "bond_order": 0.75, "charge": -0.91, "hydrogen_bonds_accepted": 0, "angle_from_the_leaving_atom": 115}], "highest_filled_eV": -10.857, "lowest_empty_eV": 0.716}, "etchant_with_its_waters": {"molecules": "H₃O⁺ + 6 H₂O", "highest_filled_eV": -11.662, "imaginary_modes_counted_as_real_per_cm": ["61i", "9i"]}}, "mechanism": "direct: no adduct of the new group was found to lie on the path", "lowest_path_found": [{"point": "the reactants' complex", "molecules": "Si₂CH₈O₃ + H₃O⁺ + 6 H₂O", "free_energy_at_25_C_kJ_per_mol": {"ωB97M-V": 23.5, "PBE0-D3(BJ)": 16.8, "r²SCAN-D4": 14.3, "LC-ωPBE-D3(BJ)": 28.0, "ωB97M-V in C-PCM": 25.1}, "energy_without_thermal_terms_by_ωB97M-V_kJ_per_mol": -64.0, "centre": "Si2", "centre's_charge": 1.83, "centre's_neighbours": [{"atoms": "Si2–C5", "group": "CH₂(Si), which leaves", "length_ang": 1.848, "bond_order": 0.78, "charge": -1.14}, {"atoms": "Si2–O1", "group": "OH", "length_ang": 1.656, "bond_order": 0.72, "charge": -0.91, "hydrogen_bonds_accepted": 1, "angle_from_the_leaving_atom": 110}, {"atoms": "Si2–O3", "group": "OH", "length_ang": 1.655, "bond_order": 0.73, "charge": -0.9, "hydrogen_bonds_accepted": 1, "angle_from_the_leaving_atom": 112}, {"atoms": "Si2–O4", "group": "OH", "length_ang": 1.632, "bond_order": 0.79, "charge": -0.93, "hydrogen_bonds_accepted": 0, "angle_from_the_leaving_atom": 109}]}, {"point": "saddle 1", "what": "Between the two ends of its descents, H36 moves from O13 to C5.", "unstable_mode_per_cm": "1190i", "that_mode_mostly_changes": ["O13–H36", "C5–H36"], "free_energy_at_25_C_kJ_per_mol": {"ωB97M-V": 161.9, "PBE0-D3(BJ)": 150.3, "r²SCAN-D4": 142.1, "LC-ωPBE-D3(BJ)": 162.2, "ωB97M-V in C-PCM": 159.3}, "energy_without_thermal_terms_by_ωB97M-V_kJ_per_mol": 90.2, "centre": "Si2", "centre's_charge": 1.9, "centre's_neighbours": [{"atoms": "Si2–C5", "group": "CH₃(Si), which leaves", "length_ang": 1.934, "bond_order": 0.53, "charge": -1.13}, {"atoms": "Si2–O1", "group": "OH", "length_ang": 1.621, "bond_order": 0.78, "charge": -0.91, "hydrogen_bonds_accepted": 1, "angle_from_the_leaving_atom": 106}, {"atoms": "Si2–O3", "group": "OH", "length_ang": 1.62, "bond_order": 0.8, "charge": -0.93, "hydrogen_bonds_accepted": 0, "angle_from_the_leaving_atom": 105}, {"atoms": "Si2–O4", "group": "OH", "length_ang": 1.623, "bond_order": 0.8, "charge": -0.92, "hydrogen_bonds_accepted": 0, "angle_from_the_leaving_atom": 112}], "other_changing_bonds": [{"atoms": "C5–H36", "length_ang": 1.343, "bond_order": 0.45}, {"atoms": "O13–H36", "length_ang": 1.321, "bond_order": 0.33}]}, {"point": "intermediate 1", "what": "an intermediate with the bond whole", "molecules": "Si₂CH₉O₃⁺ + 7 H₂O", "free_energy_at_25_C_kJ_per_mol": {"ωB97M-V": 147.4, "PBE0-D3(BJ)": 141.4, "r²SCAN-D4": 131.7, "LC-ωPBE-D3(BJ)": 156.5, "ωB97M-V in C-PCM": 143.6}, "energy_without_thermal_terms_by_ωB97M-V_kJ_per_mol": 65.3, "centre": "Si2", "centre's_charge": 1.95, "centre's_neighbours": [{"atoms": "Si2–C5", "group": "CH₃(Si), which leaves", "length_ang": 2.103, "bond_order": 0.32, "charge": -1.01}, {"atoms": "Si2–O1", "group": "OH", "length_ang": 1.597, "bond_order": 0.87, "charge": -0.93, "hydrogen_bonds_accepted": 0, "angle_from_the_leaving_atom": 100}, {"atoms": "Si2–O3", "group": "OH", "length_ang": 1.596, "bond_order": 0.87, "charge": -0.93, "hydrogen_bonds_accepted": 0, "angle_from_the_leaving_atom": 105}, {"atoms": "Si2–O4", "group": "OH", "length_ang": 1.61, "bond_order": 0.82, "charge": -0.9, "hydrogen_bonds_accepted": 1, "angle_from_the_leaving_atom": 103}]}, {"point": "saddle 2", "what": "Between the two ends of its descents, Si2–O10 forms and Si2–C5 breaks.", "unstable_mode_per_cm": "114i", "that_mode_mostly_changes": ["Si2–O10", "Si2–C5"], "free_energy_at_25_C_kJ_per_mol": {"ωB97M-V": 149.0, "PBE0-D3(BJ)": 149.1, "r²SCAN-D4": 136.0, "LC-ωPBE-D3(BJ)": 163.3, "ωB97M-V in C-PCM": 142.0}, "energy_without_thermal_terms_by_ωB97M-V_kJ_per_mol": 68.7, "centre": "Si2", "centre's_charge": 1.95, "centre's_neighbours": [{"atoms": "Si2–C5", "group": "CH₃(Si), which leaves", "length_ang": 2.284, "bond_order": 0.21, "charge": -0.96}, {"atoms": "Si2–O1", "group": "OH", "length_ang": 1.589, "bond_order": 0.89, "charge": -0.91, "hydrogen_bonds_accepted": 0, "angle_from_the_leaving_atom": 96}, {"atoms": "Si2–O3", "group": "OH", "length_ang": 1.588, "bond_order": 0.9, "charge": -0.92, "hydrogen_bonds_accepted": 0, "angle_from_the_leaving_atom": 100}, {"atoms": "Si2–O4", "group": "OH", "length_ang": 1.598, "bond_order": 0.85, "charge": -0.89, "hydrogen_bonds_accepted": 1, "angle_from_the_leaving_atom": 99}, {"atoms": "Si2–O10", "group": "OH₂", "length_ang": 3.096, "bond_order": 0.05, "charge": -0.78, "hydrogen_bonds_accepted": 1, "angle_from_the_leaving_atom": 178}]}, {"point": "the products' complex", "molecules": "SiH₄O₄ + SiCH₆ + H₃O⁺ + 5 H₂O", "energy_without_thermal_terms_by_ωB97M-V_kJ_per_mol": -131.4, "centre": "Si2", "centre's_charge": 1.95, "centre's_neighbours": [{"atoms": "Si2–C5", "group": "CH₃(Si), which leaves", "length_ang": 4.523, "bond_order": 0, "charge": -0.88}, {"atoms": "Si2–O1", "group": "OH", "length_ang": 1.633, "bond_order": 0.76, "charge": -0.91, "hydrogen_bonds_accepted": 0}, {"atoms": "Si2–O3", "group": "OH", "length_ang": 1.621, "bond_order": 0.79, "charge": -0.94, "hydrogen_bonds_accepted": 0}, {"atoms": "Si2–O4", "group": "OH", "length_ang": 1.632, "bond_order": 0.75, "charge": -0.91, "hydrogen_bonds_accepted": 1}, {"atoms": "Si2–O13", "group": "OH", "length_ang": 1.657, "bond_order": 0.68, "charge": -0.87, "hydrogen_bonds_accepted": 1}]}], "barrier": {"range_over_the_methods_kJ_per_mol": 21.2, "that_range_as_percent_of_ωB97M-V's_barrier": 13, "by_ωB97M-V_it_runs": "from the separate reactants to saddle 1", "its_parts_by_ωB97M-V_kJ_per_mol": {"energy_in_a_vacuum": 51.6, "the_continuum": 38.6, "zero_point_energy": 6.7, "thermal_enthalpy": -5.8, "minus_T_times_entropy": 70.9}, "the_same_rise_by_the_structures'_B3LYP-D4_kJ_per_mol": 153.4}, "rates": [{"celsius": 25, "barrier_by_ωB97M-V_kJ_per_mol": 161.9, "log10_of_the_rate_per_second_with_1_mol_per_L_of_etchant": {"ωB97M-V": -15.6, "PBE0-D3(BJ)": -13.5, "r²SCAN-D4": -12.1, "LC-ωPBE-D3(BJ)": -15.8, "ωB97M-V in C-PCM": -15.1}, "log10_of_the_dilute_rate_constant_from_the_separate_reactants_by_ωB97M-V_L_per_mol_s": -15.6}, {"celsius": 80, "barrier_by_ωB97M-V_kJ_per_mol": 174.8, "log10_of_the_rate_per_second_with_1_mol_per_L_of_etchant": {"ωB97M-V": -13.0, "PBE0-D3(BJ)": -11.3, "r²SCAN-D4": -10.1, "LC-ωPBE-D3(BJ)": -13.2, "ωB97M-V in C-PCM": -12.6}}, {"celsius": 160, "barrier_by_ωB97M-V_kJ_per_mol": 193.5, "log10_of_the_rate_per_second_with_1_mol_per_L_of_etchant": {"ωB97M-V": -10.4, "PBE0-D3(BJ)": -9.0, "r²SCAN-D4": -8.0, "LC-ωPBE-D3(BJ)": -10.6, "ωB97M-V in C-PCM": -10.1}}], "net_reaction": {"about": "That bond's reaction with the neutral reagent, between separate molecules in the continuum with no explicit water, each at 1 mol/L but for water, which is pure. Against eight measured equilibria, ωB97M-V's net reactions are 28 kJ/mol (109%) too favourable for the four in which HF replaces a borate's OH, and 6 (47%) off on average for the rest.", "smiles": "O + O[Si](O)(O)C[SiH3] >> C[SiH3] + O[Si](O)(O)O", "free_energy_at_25_C_kJ_per_mol": {"ωB97M-V": -95.7, "PBE0-D3(BJ)": -90.2, "r²SCAN-D4": -100.4, "LC-ωPBE-D3(BJ)": -89.5, "CCSD(T)": -96.1, "ωB97M-V in C-PCM": -101.7}, "energy_without_thermal_terms_by_ωB97M-V_kJ_per_mol": -82.9}, "other_saddles_or_held_points": {"about": "These are the structures' own B3LYP-D4 energies, with no thermal terms, above the reactants' complex. None is on the paths above.", "list": [{"between": ["the reactants' complex", "an adduct"], "is_a_saddle": true, "energy_kJ_per_mol": 66.9, "changing_bonds_ang": ["Si–O 2.41", "O–H 1.04", "O–H 1.49"]}, {"between": ["the reactants' complex", "an adduct"], "is_a_saddle": true, "energy_kJ_per_mol": 69.7, "changing_bonds_ang": ["Si–O 2.33"]}]}, "starts_in_the_search": 7937, "series": ["Si–CH₂SiH₃, with OH or F on the centre, in which what changes is the number of F groups on the centre", "Si(OH)₃ bound to a bridging C, in which what changes is the group that leaves", "Si(OH)–CH₂SiH₃, with OH or CH₂SiH₃ on the centre, in which what changes is the number of CH₂SiH₃ groups on the centre", "Si(OH)₃ bound to SiH₃ through a bridge, in which what changes is the bridge", "Si(OH)₃–CH₂SiH₃ with each etchant"], "structures_ang": {"the separate cluster": ["O -1.089 -1.054 -1.231", "Si 0.405 -0.538 -0.759", "O 1.176 -1.625 0.206", "O 1.382 -0.367 -2.080", "C 0.154 1.007 0.211", "Si -0.851 0.900 1.792", "H -1.162 -1.797 -1.848", "H 1.518 -2.446 -0.178", "H 1.048 0.132 -2.840", "H -0.332 1.747 -0.449", "H 1.149 1.413 0.467", "H -0.219 -0.029 2.763", "H -0.950 2.239 2.430", "H -2.228 0.418 1.516"], "the reactants' complex": ["O -0.299 0.229 1.204", "Si -1.018 0.958 -0.098", "O -1.486 -0.210 -1.173", "O 0.078 1.908 -0.845", "C -2.434 2.011 0.451", "Si -2.056 3.460 1.579", "O 2.183 0.766 -2.140", "O 4.204 0.710 -0.295", "O 1.343 -2.592 0.095", "O -0.923 -2.453 1.409", "O -3.057 -2.272 -0.284", "O 0.735 -1.566 -2.139", "O 2.352 -0.600 1.312", "H -0.560 -0.700 1.408", "H -2.114 -0.914 -0.879", "H 0.855 1.508 -1.312", "H -2.950 2.402 -0.444", "H -3.155 1.357 0.974", "H -1.190 4.456 0.897", "H -1.359 3.011 2.813", "H -3.310 4.147 1.987", "H 2.455 1.194 -2.966", "H 4.997 0.186 -0.494", "H 2.977 0.773 -1.552", "H -3.225 -2.977 -0.930", "H 4.537 1.568 0.013", "H 1.111 -2.212 -0.852", "H 1.845 -1.823 0.580", "H 0.463 -2.661 0.587", "H -1.068 -2.967 2.218", "H -1.747 -2.528 0.869", "H -3.927 -2.053 0.089", "H 1.346 -0.796 -2.239", "H -0.126 -1.143 -1.913", "H 3.005 -0.100 0.771", "H 1.517 -0.080 1.298"], "saddle 1": ["O 0.239 1.281 1.027", "Si 0.371 1.442 -0.580", "O 1.112 2.839 -0.934", "O -1.040 1.372 -1.378", "C 1.588 0.055 -1.157", "Si 2.448 -1.643 -1.477", "O -2.761 -0.602 -0.754", "O -2.035 1.710 2.225", "O 1.519 -0.446 2.729", "O 1.691 3.399 -3.489", "O -2.873 -0.864 1.944", "O -0.454 -2.156 2.086", "O -0.319 -1.688 -0.526", "H -0.632 1.484 1.500", "H 1.325 3.054 -1.884", "H -1.731 0.693 -1.170", "H 1.723 0.454 -2.180", "H 2.394 0.431 -0.498", "H 2.466 -2.417 -0.220", "H 1.733 -2.357 -2.553", "H 3.824 -1.307 -1.902", "H -3.524 -0.897 -1.275", "H -2.994 -0.706 0.203", "H -1.245 -1.405 -0.749", "H -1.930 1.957 3.156", "H -2.422 0.799 2.233", "H 2.365 -0.727 2.347", "H 1.167 0.229 2.102", "H 0.957 3.162 -4.077", "H 2.441 2.872 -3.810", "H -3.580 -1.267 2.471", "H -2.061 -1.404 2.106", "H 0.306 -1.613 2.430", "H -0.320 -3.060 2.408", "H -0.335 -1.908 0.452", "H 0.587 -0.767 -0.805"], "intermediate 1": ["O 2.393 0.146 0.863", "Si 0.845 0.518 0.985", "O -0.050 -0.514 1.812", "O 0.213 1.090 -0.380", "C 0.963 2.219 2.216", "Si 1.155 3.805 3.319", "O -2.347 0.992 -0.866", "O -1.700 -2.795 -1.043", "O -2.415 -1.100 1.001", "O 1.080 -2.724 -1.549", "O -1.927 -0.768 -2.887", "O 0.755 -0.232 -2.788", "O 2.938 -2.319 0.347", "H 2.649 -0.830 0.698", "H -1.007 -0.746 1.526", "H -0.787 1.132 -0.529", "H 1.386 1.491 2.927", "H 1.591 2.563 1.379", "H 0.362 3.572 4.542", "H 2.594 3.952 3.614", "H 0.634 4.940 2.532", "H -2.346 0.443 -1.691", "H -0.130 2.243 2.091", "H -2.839 1.803 -1.068", "H -2.195 -3.604 -1.246", "H -1.886 -2.173 -1.787", "H -2.624 -0.313 0.453", "H -2.236 -1.804 0.331", "H 1.063 -1.877 -2.047", "H 0.143 -2.860 -1.286", "H -2.355 -0.801 -3.756", "H -0.973 -0.570 -3.052", "H 1.324 0.200 -3.442", "H 0.720 0.368 -2.012", "H 2.780 -2.899 1.109", "H 2.229 -2.547 -0.317"], "saddle 2": ["O 2.454 0.094 0.813", "Si 0.884 0.336 0.841", "O -0.015 -0.625 1.729", "O 0.262 1.015 -0.466", "C 0.934 2.179 2.190", "Si 1.102 3.723 3.304", "O -2.295 0.986 -0.886", "O -1.801 -2.769 -1.058", "O -2.425 -1.084 1.009", "O 0.935 -2.180 -0.962", "O -1.997 -0.772 -2.934", "O 0.688 -0.226 -2.974", "O 3.214 -2.337 0.433", "H 2.823 -0.855 0.736", "H -0.997 -0.813 1.479", "H -0.744 1.075 -0.601", "H 1.343 1.384 2.832", "H 1.550 2.460 1.320", "H 0.309 3.492 4.532", "H 2.533 3.907 3.632", "H 0.583 4.890 2.558", "H -2.339 0.437 -1.711", "H -0.148 2.120 2.002", "H -2.752 1.819 -1.078", "H -2.195 -3.624 -1.285", "H -1.976 -2.170 -1.824", "H -2.615 -0.289 0.466", "H -2.302 -1.795 0.333", "H 0.973 -1.634 -1.773", "H 0.011 -2.510 -0.925", "H -2.468 -0.780 -3.781", "H -1.050 -0.580 -3.141", "H 1.256 0.114 -3.682", "H 0.714 0.439 -2.256", "H 3.163 -2.905 1.218", "H 2.391 -2.520 -0.087"], "the products' complex": ["O 3.055 -0.221 1.748", "Si 1.781 -0.672 0.831", "O 0.667 -1.382 1.770", "O 1.162 0.557 -0.045", "C -1.418 1.250 3.385", "Si 0.034 2.416 3.231", "O -1.457 1.038 -0.120", "O -1.231 -2.137 -2.154", "O -1.714 -1.631 0.609", "O 1.269 -1.895 -2.628", "O -1.552 0.490 -2.786", "O 1.219 0.668 -2.799", "O 2.422 -1.700 -0.299", "H 2.891 0.301 2.548", "H -0.236 -1.550 1.370", "H 0.189 0.776 0.008", "H -2.367 1.795 3.254", "H -1.427 0.773 4.378", "H 0.042 3.099 1.910", "H -0.005 3.465 4.285", "H 1.324 1.688 3.373", "H -1.633 0.992 -1.091", "H -1.362 0.462 2.621", "H -1.823 1.878 0.193", "H -1.731 -2.781 -2.680", "H -1.516 -1.239 -2.464", "H -1.825 -0.665 0.466", "H -1.581 -1.975 -0.300", "H 1.305 -0.899 -2.856", "H 0.271 -2.092 -2.454", "H -2.093 0.888 -3.485", "H -0.616 0.698 -3.003", "H 1.895 1.198 -3.250", "H 1.349 0.795 -1.828", "H 2.974 -2.442 -0.004", "H 1.739 -1.945 -1.734"]}, "run_times": ["search by a learned potential (OrbMol-v2) plus a model of solvation (36 atoms): 766 s on 32 vCPUs (AMD EPYC).", "convergence of saddles, with the descents to their ends, by B3LYP-D4 in C-PCM water, in PySCF, 10 runs (36 atoms): 118 to 1,358 s each on 16 vCPUs (AMD EPYC, Intel Xeon).", "relaxation of the lowest candidates by B3LYP-D4 in C-PCM water, in PySCF, 3 runs (36 atoms): 483 to 872 s each on 16 vCPUs (AMD EPYC, Intel Xeon).", "vibrations by B3LYP-D4 in C-PCM water, in PySCF, 5 runs (36 atoms): 852 to 1,208 s each on 32 vCPUs (AMD EPYC).", "search by a learned potential (OrbMol-v2) plus a model of solvation, 2 runs (14 to 22 atoms): 36 to 898 s each on 16 vCPUs (AMD EPYC).", "relaxation of the lowest candidates by B3LYP-D4 in C-PCM water, in PySCF, 5 runs (3 to 22 atoms): 17 to 429 s each on 4 vCPUs (AMD EPYC, Intel Xeon).", "vibrations by B3LYP-D4 in C-PCM water, in PySCF, 4 runs (3 to 14 atoms): 7 to 440 s each on 4 vCPUs (AMD EPYC, Intel Xeon).", "vibrations by B3LYP-D4 in C-PCM water, in PySCF (22 atoms): 265 s on 16 vCPUs (AMD EPYC).", "search by a learned potential (OrbMol-v2) plus a model of solvation, 3 runs (3 to 9 atoms): 10 to 208 s each on 4 vCPUs (AMD EPYC, Intel Xeon).", "def2-TZVPD single points in PySCF, in four functionals in SMD water, and in ωB97M-V also in C-PCM and a vacuum, 5 runs (36 atoms): 923 to 1,127 s each on 8 vCPUs (AMD EPYC, Intel Xeon).", "def2-TZVPD single points in PySCF, in four functionals in SMD water, and in ωB97M-V also in C-PCM and a vacuum, 5 runs (3 to 22 atoms): 18 to 389 s each on 4 vCPUs (AMD EPYC, Intel Xeon)."]}